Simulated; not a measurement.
{"formula": "In2Te5", "space_group": "C2/c", "property": "electric field gradients and quadrupole couplings", "method": {"name": "r²SCAN+rVV10", "program": "dft", "known_error": "In our tests on 74 crystals, 83 quadrupole couplings of various elements lay typically 10% from the measured ones, and within 25% four times in five, though small ones can be far off."}, "notes": ["The gradients are for atoms at rest. Vzz is the tensor's principal value of largest size. A coupling is the size of eQVzz/h, for the isotope's tabulated quadrupole moment Q (Stone, IAEA, INDC(NDS)-0833, 2021). A site's number counts its element's sites in the structure's order.", "Spin–orbit coupling is left out, which can move the gradients at and beside In and Te. In our tests it moved some heavy elements' by next to nothing, and Bi's in Bi₂Se₃ by over half.", "The remaining notes are on the crystal's structure and ground state.", "Without spin–orbit coupling, a narrow gap in r²SCAN+rVV10 of a compound of Sb, Te, Hg or Tl can be too wide as well as too narrow."], "caution": "Some of these results are doubtful; see the notes after them.", "structure": {"cell": {"a": 16.639, "b": 4.333, "c": 41.329, "beta": 100}, "sites": [["In", "8f", 0.0068, 0.0285, 0.4441], ["In", "8f", 0.1357, 0.4711, 0.6112], ["In", "8f", 0.2028, 0.4279, 0.7789], ["Te", "4e", 0, 0.0924, 0.25], ["Te", "8f", 0.038, 0.0277, 0.1264], ["Te", "8f", 0.0572, 0.4605, 0.8012], ["Te", "8f", 0.0907, 0.4727, 0.5405], ["Te", "8f", 0.1708, 0.0057, 0.4691], ["Te", "8f", 0.1854, 0.4306, 0.7081], ["Te", "8f", 0.1856, 0.458, 0.9187], ["Te", "8f", 0.1984, 0.006, 0.3679]], "relaxed_in": "r²SCAN+rVV10", "starting_structure": "a measured one from the Crystallography Open Database"}, "values": {"sites": {"In1": {"Vzz_1e21_V_per_m2": -7.62, "asymmetry": 0.32, "Vzz_axis": "towards a neighbouring Te", "isotope": "115In", "quadrupole_coupling_size_MHz": 142, "highest_NQR_line_MHz": 23.5}, "In2": {"Vzz_1e21_V_per_m2": -8.19, "asymmetry": 0.42, "Vzz_axis": "towards a neighbouring Te", "isotope": "115In", "quadrupole_coupling_size_MHz": 153, "highest_NQR_line_MHz": 25.1}, "In3": {"Vzz_1e21_V_per_m2": -8.98, "asymmetry": 0.42, "Vzz_axis": "towards a neighbouring Te", "isotope": "115In", "quadrupole_coupling_size_MHz": 168, "highest_NQR_line_MHz": 27.5}, "Te1": {"Vzz_1e21_V_per_m2": -95.8, "asymmetry": 0.07}, "Te2": {"Vzz_1e21_V_per_m2": -6.89, "asymmetry": 0.87}, "Te3": {"Vzz_1e21_V_per_m2": -31.8, "asymmetry": 0.44}, "Te4": {"Vzz_1e21_V_per_m2": 7.2, "asymmetry": 0.7}, "Te5": {"Vzz_1e21_V_per_m2": -23.6, "asymmetry": 0.36}, "Te6": {"Vzz_1e21_V_per_m2": -8.43, "asymmetry": 0.65}, "Te7": {"Vzz_1e21_V_per_m2": -99.1, "asymmetry": 0.03}, "Te8": {"Vzz_1e21_V_per_m2": -23.0, "asymmetry": 0.41}}}, "ground_state": {"method": "r²SCAN+rVV10", "program": "dft", "energy_above_hull_meV_per_atom": 0, "magnetic_order": "none"}, "notes_on_the_results": {"notes": ["By Löwdin's projections, In1's p orbital along the axis of Vzz holds 0.60 electrons, and the two across it 0.56 each on average; In2's p orbital along the axis of Vzz holds 0.61 electrons, and the two across it 0.55 each on average; In3's p orbital along the axis of Vzz holds 0.61 electrons, and the two across it 0.55 each on average. These counts move charge from anions to cations, so they compare only between sites with like neighbours, and to about 0.03 electron. In our tests an imbalance of under 0.2 electron followed the gradient poorly.", "Where the asymmetry is near 1, Vzz's sign and axis say little."]}, "run_times": {"this_property": ["r²SCAN+rVV10 single point with electric field gradients (42 atoms, 40 k-points): 55 s on 16 vCPUs (AMD EPYC).", "r²SCAN+rVV10 single point (42 atoms, 40 k-points): 2.0 min on 16 vCPUs (AMD EPYC).", "Together these used 47 vCPU-minutes."]}}